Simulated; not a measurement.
{"formula": "EuNi5P3", "space_group": "Cmcm", "property": "electric field gradients and quadrupole couplings", "method": {"name": "r²SCAN", "program": "our DFT code", "known_error": "In our tests on 74 crystals, none a known magnet or with a U, 83 quadrupole couplings lay typically 10% from the measured ones, but small ones can be far off, and in four salts with nearly degenerate d orbitals Fe's Mössbauer splittings were mostly 1.6 to 3 times too large."}, "notes": ["The gradients are for atoms at rest. Vzz is the tensor's principal value of largest size. A coupling is the size of eQVzz/h, for the isotope's tabulated quadrupole moment Q (Stone, IAEA, INDC(NDS)-0833, 2021). A site's number counts its element's sites in the structure's order.", "Spin–orbit coupling is left out, which can move the gradients at and beside Eu. In our tests it moved some heavy elements' by next to nothing, and Bi's in Bi₂Se₃ by over half.", "We haven't compared a gradient at Eu with measurement, so the known error doesn't cover it.", "The gradients are those of the magnetic state, whose order, uneven filling of the orbitals or slight distortion can give a site a gradient or an asymmetry that the structure's symmetry forbids. Where it makes a site's atoms differ, the largest is given. An NQR line leaves out the hyperfine field of that order, which would split it.", "The remaining notes are on the crystal's structure and ground state.", "r²SCAN puts Eu's filled 4f levels too high, which narrows the gap of a compound of divalent Eu or closes it, and its volume can be 5% too small. It also binds trivalent Eu too weakly, by about 0.6 eV for each Eu atom beyond its usual error, in our test against measurement.", "r²SCAN can choose the wrong magnetic order in a metal."], "caution": "Some of these results are doubtful; see the notes after them.", "values": {"sites": {"Eu": {"Vzz_1e21_V_per_m2": 2.4, "asymmetry": 0.03, "Vzz_axis": "along a", "isotope": "151Eu", "quadrupole_coupling_size_MHz": 52.3, "highest_NQR_line_MHz": 15.7}, "Ni1": {"Vzz_1e21_V_per_m2": -2.83, "asymmetry": 0.76, "isotope": "61Ni", "quadrupole_coupling_size_MHz": 11.1, "highest_NQR_line_MHz": 6.04}, "Ni2": {"Vzz_1e21_V_per_m2": -1.15, "asymmetry": 0.76, "isotope": "61Ni", "quadrupole_coupling_size_MHz": 4.52, "highest_NQR_line_MHz": 2.47}, "Ni3": {"Vzz_1e21_V_per_m2": -1.28, "asymmetry": 0.81, "isotope": "61Ni", "quadrupole_coupling_size_MHz": 4.99, "highest_NQR_line_MHz": 2.76}, "P1": {"Vzz_1e21_V_per_m2": -1.01, "asymmetry": 0.34}, "P2": {"Vzz_1e21_V_per_m2": -0.75, "asymmetry": 0.25}}}, "structure": {"cell": {"a": 3.573, "b": 11.609, "c": 11.422}, "sites": [["Eu", "4c", 0, 0.1614, 0.25], ["Ni", "4a", 0, 0, 0], ["Ni", "8f", 0, 0.1981, 0.5684], ["Ni", "8f", 0, 0.4493, 0.1448], ["P", "4c", 0, 0.8833, 0.25], ["P", "8f", 0, 0.3815, 0.5398]], "relaxed_in": "r²SCAN", "starting_structure": "a calculated one from the Materials Project"}, "ground_state": {"method": "r²SCAN", "program": "our DFT code", "energy_above_hull_meV_per_atom": 0, "magnetic_order": "antiferromagnetic", "kind_of_order_is_decided_in_this_method": false}, "notes_on_the_results": {"notes": ["The gradient at Ni1, Ni2 and Ni3 is less sure than the known error says. In our repeats of gradients over 0.3 × 10²¹ V/m² that passed our other checks, our DFT code's and VASP's sizes differed by over a quarter at 17 of 48 sites of Ni and 12 of 44 of Ir, against 4% of all others.", "At Ni1, Ni2, Ni3, P1 and P2, a coarser mesh of k-points may change the gradient by up to a quarter, or by 0.04 × 10²¹ V/m² where it is small.", "Where the asymmetry is near 1, Vzz's sign and axis say little.", "The remaining notes are on the crystal's structure and ground state.", "The magnetic order is undecided, since the lowest states are too close to rank with confidence."]}, "run_times": {"this_property": ["Our DFT code, r²SCAN single point with electric field gradients, 2 runs (36 atoms, spin-polarised): 2.2 min (108 k-points) and 4.0 min (224 k-points) on 16 vCPUs (AMD EPYC)."]}}